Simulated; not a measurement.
{"material": "amorphous SiO₂/largely crystalline HfO₂ with an oxide layer of 75% Sn and 25% Sc", "family": "dipole layers between amorphous silica and largely crystalline hafnia", "design": {"dopant": "Sc", "codopant": "Sn", "share": 75}, "added_cations_1e14_per_cm2": {"Sc": 1.81, "Sn": 5.44}, "method": "Learned potentials made this structure. NEP89 quenched the two films, and PET-MAD relaxed them, and then, with every mass set to 25 u, melted the middle of the stack at 5000 K, held it at 3200 K for 4.5 ps, cooled it to 1400 K in 9 ps and then to 100 K, and relaxed it. r²SCAN at 500 eV (PAW, Γ point, dipole correction) then relaxed it for up to 12 steps, towards 0.12 eV/Å. Atoms tagged 0 stayed where the potentials put them, and those tagged 2 moved as one body. The undoped stacks' and crystalline oxides' values were calculated beforehand in the DFT code, with the same PAW files. A threshold shift is the vacuum step of a blank, which is the same stack with a layer of HfO₂, less this stack's.", "check_against_measurements": "This method missed its check: for six elements, differences between mean shifts were 0.32 V off, where 0.25 was allowed and predicting no change gives 0.44. That supports a large change's direction, and not its size. The other quantities are unchecked. Measured with Sc alone, in other stacks: −0.05 V for a whole film of its oxide, with fixed charge taken out (Adachi et al., ECS Transactions 11(4), 157, 2007). No measured shift was compared for Sn.", "limits": "There is no silicon channel, gate metal or fixed charge, and the layer was put at the interface by hand. The potentials have no explicit long-range electrostatics. PET-MAD's energies favour large dipoles more than r²SCAN's do, so it probably exaggerates differences between layers. The slab's free faces can set its gap. The melt's height is fixed by an assumed volume for each oxide, which the added thickness mostly repeats.", "note": "This is one small glass. Its step scatters from glass to glass by 0.6 to 1.2 V, depending on the layer, so only the mean of many is a prediction. A state's shares are as the DFT code divides it among the atoms, and another division would give other shares.", "zero_of_the_shifts": "The blank only adds HfO₂ to HfO₂, which should shift nothing, yet its vacuum step lies 0.26 ± 0.05 V from that of the stack with no layer, for an unknown cause. So the zero of these shifts is unsure by about that much, and those from the blank were mostly more negative than the measured ones. This layer's mean shift is negative from the blank and positive from the stack with no layer, so the calculation doesn't show which way it moves a threshold.", "threshold_shift_of_all_cells_V": {"mean": -0.063, "standard_error": 0.071, "cells": 120, "mean_from_the_stack_with_no_layer": 0.221}, "r2SCAN": {"vacuum_step_hafnia_less_silica_eV": -1.336, "slab_gap_eV": 2.798, "highest_filled_state_shares": {"O": 0.94, "Si": 0.0, "Hf": 0.04, "Sn": 0.01, "Sc": 0.01}, "lowest_empty_state_shares": {"O": 0.6, "Si": 0.02, "Hf": 0.07, "Sn": 0.3, "Sc": 0.01}, "threshold_shift_V": -0.079, "largest_force_left_eV_per_angstrom": 0.221, "dopants": {"Sc": {"effective_coordination_number": 5.25, "oxygen_bond_angstrom": 2.082, "share_of_its_oxygens_on_Si": 0.0, "share_of_its_oxygens_on_Hf": 0.91}, "Sn": {"effective_coordination_number": 4.77, "oxygen_bond_angstrom": 2.023, "share_of_its_oxygens_on_Si": 0.21, "share_of_its_oxygens_on_Hf": 0.75}}, "Si_O_Si_bridges": 41, "oxygens_on_one_Si": 14, "O_O_bonds": 0}, "structure_from_the_learned_potentials": {"cell_angstrom": [10.5, 10.5, 29.0], "elements": "O O O O O Si Si O Si Si Si O Si Si O O O Si O Si Si O O Si Si Si O O O O O Si O O O O O O O O Si O O O Si O O O O O O O O Si O O O Si Si O Si Si Si O Si O Si O O O O O Hf O O O Hf O Hf O O O O O O O Hf O O O Hf Hf O O O O Hf O O O O O O Hf Hf O Hf O Hf O O Hf O O Hf Hf O O Hf O Hf O Hf O Hf O Hf O O Hf O Hf O O Hf O O O O O O O Hf Hf O Sn O O O Sn O Sn O Sc Sn O O O O O Sn O O O Sn Sc O", "tags": "10101100000011110010110100110001001100111010000101011100101101001011011021122222121211221221222121211111111222211122211221121112221212122121121111111111111111111111111", "positions_angstrom": [[1.166, 9.006, 11.434], [6.463, 9.793, 5.197], [6.545, 3.126, 11.465], [7.145, 3.904, 5.578], [4.795, 4.959, 11.878], [9.392, 0.863, 8.971], [5.062, 9.721, 6.035], [4.737, 3.018, 6.121], [2.286, 0.317, 6.115], [1.471, 7.931, 7.384], [6.609, 5.971, 8.47], [3.157, 4.156, 7.851], [2.833, 4.886, 15.957], [9.141, 5.006, 11.737], [1.353, 8.243, 8.976], [2.261, 5.138, 12.846], [5.326, 6.929, 8.096], [5.747, 4.28, 6.313], [3.545, 7.189, 11.775], [3.699, 2.698, 7.311], [1.262, 9.571, 9.914], [2.624, 5.267, 10.223], [3.79, 0.089, 5.479], [3.282, 5.592, 11.697], [8.681, 3.822, 6.146], [6.807, 9.943, 8.464], [10.29, 10.251, 9.716], [6.02, 8.163, 12.125], [4.597, 8.189, 5.925], [6.177, 4.528, 7.864], [0.676, 4.201, 8.49], [3.415, 1.5, 9.754], [8.748, 3.639, 7.766], [8.982, 10.395, 5.258], [7.614, 5.268, 12.293], [6.566, 5.653, 10.051], [1.889, 9.407, 6.826], [8.011, 6.479, 7.75], [9.731, 2.259, 9.71], [7.764, 0.696, 8.958], [2.172, 4.149, 9.147], [4.516, 2.015, 8.53], [2.214, 1.042, 13.12], [9.978, 0.842, 7.474], [9.97, 1.032, 5.858], [5.452, 10.163, 7.574], [8.366, 7.775, 5.435], [2.32, 2.691, 9.853], [2.732, 6.909, 7.131], [2.534, 0.102, 9.628], [0.962, 0.732, 5.251], [3.854, 9.642, 12.381], [4.146, 1.434, 11.222], [4.484, 8.185, 12.621], [9.45, 2.54, 5.499], [2.49, 1.681, 6.988], [9.196, 6.897, 17.097], [7.912, 9.303, 5.776], [7.048, 9.182, 11.402], [6.57, 9.117, 9.826], [9.066, 6.73, 6.49], [6.329, 4.76, 11.397], [4.341, 6.862, 6.786], [4.889, 5.607, 5.881], [3.704, 0.708, 12.615], [9.337, 5.275, 5.808], [9.718, 3.726, 9.041], [6.924, 0.188, 11.966], [0.046, 7.358, 6.82], [10.076, 6.308, 12.082], [9.151, 4.755, 10.142], [7.828, 9.237, 7.41], [9.684, 9.468, 22.263], [9.555, 5.916, 20.027], [1.479, 4.233, 15.396], [0.297, 0.718, 21.984], [7.015, 7.717, 23.354], [5.864, 2.467, 23.793], [4.424, 2.466, 22.274], [3.056, 9.459, 23.736], [9.508, 9.531, 19.952], [0.612, 5.968, 23.799], [2.81, 6.47, 16.143], [5.864, 5.971, 23.793], [4.197, 4.4, 15.209], [4.414, 9.609, 20.193], [7.016, 4.218, 23.359], [3.055, 5.962, 23.747], [10.105, 9.515, 17.026], [0.297, 4.216, 21.987], [9.681, 2.468, 22.266], [2.586, 7.421, 19.721], [3.019, 0.716, 21.788], [5.544, 4.216, 21.977], [3.056, 2.458, 23.752], [9.307, 4.692, 15.073], [9.683, 5.968, 22.262], [4.24, 2.351, 20.172], [0.612, 2.465, 23.803], [6.721, 0.385, 19.258], [1.326, 0.843, 18.132], [2.0, 9.457, 19.726], [0.373, 7.13, 14.328], [2.743, 0.787, 19.706], [0.492, 5.114, 13.817], [9.607, 2.467, 20.146], [10.25, 8.269, 12.526], [5.546, 7.714, 21.968], [4.427, 5.964, 22.273], [3.022, 7.704, 21.788], [8.303, 2.471, 23.731], [9.261, 7.668, 19.046], [8.438, 1.646, 17.662], [4.15, 6.046, 20.169], [1.764, 7.713, 23.372], [1.762, 4.213, 23.379], [8.272, 4.218, 21.774], [5.909, 6.29, 16.332], [4.411, 7.659, 16.119], [8.272, 0.722, 21.774], [7.013, 0.718, 23.357], [10.297, 3.723, 17.674], [1.427, 2.622, 17.198], [8.303, 9.468, 23.724], [3.438, 4.256, 19.608], [1.804, 2.869, 19.415], [8.682, 0.789, 19.459], [3.02, 4.205, 21.795], [0.613, 9.465, 23.8], [4.429, 9.464, 22.265], [7.288, 8.042, 18.764], [1.764, 0.714, 23.375], [1.739, 5.462, 19.663], [0.3, 7.718, 21.978], [8.819, 2.754, 16.038], [5.864, 9.468, 23.786], [8.304, 5.971, 23.726], [5.311, 3.995, 18.61], [8.274, 7.715, 21.771], [2.935, 4.133, 17.453], [8.566, 8.706, 11.657], [5.542, 0.718, 21.972], [0.09, 4.215, 19.582], [4.361, 0.672, 16.064], [10.401, 9.678, 14.125], [5.489, 4.221, 16.672], [7.703, 2.12, 14.506], [9.956, 3.901, 12.581], [5.38, 9.454, 16.687], [1.331, 0.472, 14.796], [7.454, 4.225, 16.682], [9.78, 8.273, 15.594], [4.033, 0.767, 18.104], [5.609, 1.946, 18.694], [5.659, 9.109, 18.765], [2.703, 1.746, 15.799], [4.834, 1.175, 13.782], [5.574, 2.154, 16.6], [4.484, 7.912, 14.203], [2.578, 9.69, 15.892], [6.625, 1.826, 12.924], [8.123, 7.639, 14.704], [0.833, 7.625, 18.596], [0.111, 1.813, 15.677], [7.942, 5.991, 15.824], [1.445, 9.36, 17.728], [3.872, 7.934, 18.174]]}, "structure_after_r2SCAN": {"cell_angstrom": [10.5, 10.5, 29.0], "elements": "O O O O O Si Si O Si Si Si O Si Si O O O Si O Si Si O O Si Si Si O O O O O Si O O O O O O O O Si O O O Si O O O O O O O O Si O O O Si Si O Si Si Si O Si O Si O O O O O Hf O O O Hf O Hf O O O O O O O Hf O O O Hf Hf O O O O Hf O O O O O O Hf Hf O Hf O Hf O O Hf O O Hf Hf O O Hf O Hf O Hf O Hf O Hf O O Hf O Hf O O Hf O O O O O O O Hf Hf O Sn O O O Sn O Sn O Sc Sn O O O O O Sn O O O Sn Sc O", "tags": "10101100000011110010110100110001001100111010000101011100101101001011011021122222121211221221222121211111111222211122211221121112221212122121121111111111111111111111111", "positions_angstrom": [[1.304, 9.024, 11.389], [6.463, 9.793, 5.197], [6.616, 3.163, 11.385], [7.145, 3.904, 5.578], [4.827, 4.966, 11.826], [9.42, 0.868, 8.98], [5.062, 9.721, 6.035], [4.737, 3.018, 6.121], [2.286, 0.317, 6.115], [1.471, 7.931, 7.384], [6.609, 5.971, 8.47], [3.157, 4.156, 7.851], [2.931, 5.2, 15.813], [9.161, 5.076, 11.726], [1.367, 8.252, 8.965], [2.343, 5.381, 12.768], [5.326, 6.929, 8.096], [5.747, 4.28, 6.313], [3.735, 7.272, 11.493], [3.699, 2.698, 7.311], [1.342, 9.596, 9.88], [2.647, 5.286, 10.168], [3.79, 0.089, 5.479], [3.369, 5.694, 11.581], [8.681, 3.822, 6.146], [6.807, 9.943, 8.464], [10.379, 10.298, 9.715], [6.172, 8.202, 12.155], [4.597, 8.189, 5.925], [6.177, 4.528, 7.864], [0.676, 4.201, 8.49], [3.43, 1.532, 9.74], [8.748, 3.639, 7.766], [8.982, 10.395, 5.258], [7.63, 5.298, 12.298], [6.612, 5.697, 10.046], [1.889, 9.407, 6.826], [8.011, 6.479, 7.75], [9.726, 2.276, 9.715], [7.796, 0.669, 8.977], [2.17, 4.15, 9.133], [4.516, 2.015, 8.53], [2.316, 1.023, 13.115], [9.978, 0.842, 7.474], [9.97, 1.032, 5.858], [5.452, 10.163, 7.574], [8.366, 7.775, 5.435], [2.304, 2.693, 9.833], [2.732, 6.909, 7.131], [2.607, 0.113, 9.584], [0.962, 0.732, 5.251], [4.046, 9.741, 12.188], [4.172, 1.559, 11.189], [4.581, 8.253, 12.45], [9.45, 2.54, 5.499], [2.49, 1.681, 6.988], [9.237, 7.419, 16.975], [7.912, 9.303, 5.776], [7.117, 9.244, 11.358], [6.511, 9.159, 9.831], [9.066, 6.73, 6.49], [6.368, 4.79, 11.37], [4.341, 6.862, 6.786], [4.889, 5.607, 5.881], [3.79, 0.768, 12.554], [9.337, 5.275, 5.808], [9.717, 3.737, 9.042], [7.047, 0.242, 11.966], [0.046, 7.358, 6.82], [10.041, 6.416, 12.059], [9.168, 4.784, 10.138], [7.828, 9.237, 7.41], [9.894, 9.824, 22.089], [9.727, 6.234, 19.888], [1.596, 4.486, 15.289], [0.507, 1.075, 21.81], [7.226, 8.074, 23.18], [6.075, 2.824, 23.619], [4.635, 2.822, 22.1], [3.266, 9.816, 23.562], [9.622, 9.905, 19.759], [0.822, 6.325, 23.625], [2.854, 6.762, 16.124], [6.075, 6.328, 23.619], [4.284, 4.785, 15.011], [4.591, 9.945, 20.038], [7.227, 4.575, 23.185], [3.265, 6.319, 23.573], [10.772, 9.999, 16.407], [0.508, 4.573, 21.813], [9.892, 2.825, 22.092], [2.684, 7.745, 19.62], [3.229, 1.073, 21.614], [5.755, 4.572, 21.804], [3.266, 2.815, 23.578], [9.409, 5.077, 15.017], [9.893, 6.325, 22.088], [4.479, 2.702, 19.977], [0.823, 2.822, 23.629], [6.846, 0.71, 19.149], [1.618, 1.123, 17.96], [2.163, 9.805, 19.651], [0.576, 7.358, 14.188], [2.992, 1.112, 19.545], [0.571, 5.325, 13.722], [9.8, 2.802, 19.994], [10.29, 8.412, 12.409], [5.756, 8.071, 21.794], [4.638, 6.321, 22.099], [3.232, 8.06, 21.614], [8.514, 2.828, 23.557], [9.318, 7.993, 19.02], [8.349, 2.143, 17.627], [4.294, 6.418, 19.978], [1.975, 8.07, 23.199], [1.973, 4.57, 23.205], [8.483, 4.574, 21.6], [5.982, 6.701, 16.177], [4.361, 8.07, 15.918], [8.482, 1.079, 21.6], [7.223, 1.075, 23.183], [10.427, 4.015, 17.531], [1.574, 2.902, 17.037], [8.514, 9.825, 23.55], [3.626, 4.594, 19.424], [1.978, 3.206, 19.256], [8.771, 1.162, 19.392], [3.23, 4.562, 21.621], [0.824, 9.822, 23.626], [4.64, 9.821, 22.091], [7.359, 8.401, 18.674], [1.975, 1.07, 23.201], [1.896, 5.809, 19.441], [0.511, 8.075, 21.805], [8.929, 3.128, 15.945], [6.075, 9.824, 23.613], [8.515, 6.328, 23.552], [5.465, 4.393, 18.418], [8.485, 8.072, 21.598], [3.101, 4.392, 17.277], [8.651, 8.796, 11.445], [5.753, 1.074, 21.798], [0.271, 4.536, 19.414], [4.499, 0.967, 15.887], [10.44, 9.909, 13.854], [5.566, 4.634, 16.479], [7.825, 2.356, 14.429], [10.029, 4.015, 12.576], [5.584, 9.734, 16.482], [1.333, 0.6, 14.795], [7.527, 4.617, 16.502], [10.0, 8.528, 15.404], [4.324, 1.02, 17.956], [5.881, 2.341, 18.427], [5.768, 9.522, 18.544], [2.771, 1.923, 15.653], [4.953, 1.267, 13.695], [5.617, 2.562, 16.379], [4.411, 7.934, 14.008], [2.966, 9.866, 15.694], [6.775, 1.909, 12.868], [8.336, 7.944, 14.483], [0.856, 8.06, 18.468], [0.183, 2.136, 15.57], [8.001, 6.405, 15.702], [1.83, 9.613, 17.624], [3.794, 8.411, 18.001]]}, "run_times": ["melt and quench of 2 cells with the learned potential PET-MAD, 64 runs (167 atoms): 2,119 to 5,516 s each on 4 vCPUs (AMD EPYC, Intel Xeon).", "r²SCAN relaxation, 127 runs (167 atoms): 116 to 1,240 s each on 16 vCPUs (AMD EPYC, Intel Xeon).", "HSE06 single point, 4 runs (167 atoms): 439 to 842 s each on 16 vCPUs (AMD EPYC, Intel Xeon)."]}